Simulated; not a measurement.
{"formula": "BaZnAs2O7", "space_group": "P2_1/c", "property": "relaxed structure and formation energy", "method": {"name": "r²SCAN", "program": "dft", "known_error": "On oxides and halides in our tests, it missed measured formation enthalpies by 0.07 eV per atom and volumes by 1% on average. Its competing phases and elements may have used any of our builds. Put on one zero, their energies agreed within 0.13 meV per atom in nine of ten, but about one magnetic run in fifty ended in another state."}, "notes": ["A learned potential took the relaxation's first steps, and DFT finished it. No distortion of lower symmetry was looked for, except any that an order of spins or orbitals brings, so the crystal may be unstable against one.", "The hull is built from a list of measured and predicted phases of these elements, in the same method. Most of those were relaxed by a learned potential and then loosely by DFT, which in a few left the potential's cell as it was.", "A label such as As1 counts that element's sites, in the structure's order.", "The formation energy is relative to bcc Ba, hcp Zn, black As (not its usual form) and O₂ molecules.", "Our list of phases has no other structure of this formula, so none was compared.", "The gap in r²SCAN is typically 20 to 30% too narrow, by our tests."], "values": {"formation_energy_eV_per_atom": -1.904, "energy_above_hull_meV_per_atom": 0, "cohesive_energy_eV_per_atom": 4.55, "band_gap_eV": 3.81, "gap_is_direct": true, "least_direct_gap_eV": 3.81, "density_g_per_cm3": 4.78, "volume_Å3_per_atom": 14.67, "magnetic_order": "none", "dimensions_of_bonding": 3, "is_polar": false, "nearest_neighbours_Å": {"As–O": 1.66, "Zn–O": 1.99, "Ba–O": 2.65}, "neighbours": {"Ba": "9 O at 2.65 to 3.14 Å [1 more O at 3.63 Å]", "Zn": "5 O at 1.99 to 2.12 Å [distorted ZnO₅ square pyramid]", "As1 and As2": "4 O at 1.66 to 1.76 Å [AsO₄ tetrahedron, angles 102 to 117°]", "O1 and O4": "1 As at 1.68 Å, 1 Zn at 2.03 to 2.12 Å (As–O–Zn 117 to 125°) and 2 Ba at 2.75 to 3.14 Å", "O2": "1 As at 1.66 Å and 2 Ba at 2.65 and 2.68 Å", "O3, O6 and O7": "1 As at 1.67 to 1.69 Å, 1 Zn at 1.99 to 2.07 Å (As–O–Zn 122 to 134°) and 1 Ba at 2.78 to 2.83 Å", "O5": "2 As at 1.76 Å (124° apart)"}, "shortest_distances_of_other_pairs_Å": {"Ba–Zn": 3.64}, "lowest_mixture_of_other_formulas": [{"formula": "BaZn2(AsO4)2", "space_group": "P2_1/c", "share_of_atoms": 0.591, "formation_energy_eV_per_atom": -1.888, "structure_is_from": "the Materials Project"}, {"formula": "BaAs2O6", "space_group": "P6_3/mcm", "share_of_atoms": 0.409, "formation_energy_eV_per_atom": -1.915, "structure_is_by_analogy": true}], "energy_above_that_mixture_meV_per_atom": -5}, "measured": ["Measured at an unlisted temperature: a = 5.626 Å, b = 8.557 Å, c = 14.456 Å and β = 112.89° (Acta Crystallographica E, 2008; COD 2219248). The relaxed volume is 0.7% larger. In the measured cell, the relaxed fractional coordinates put every atom within 0.02 Å of its measured place.", "Measured: volume 14.57 Å³/atom (293 K, diffraction)."], "structure": {"cell": {"a": 5.644, "b": 8.556, "c": 14.504, "beta": 112.8}, "sites": [["Ba", "4e", 0.0019, 0.1529, 0.2855], ["Zn", "4e", 0.282, 0.1488, 0.6129], ["As", "4e", 0.3418, 0.6857, 0.0133], ["As", "4e", 0.4066, 0.5333, 0.6574], ["O", "4e", 0.0913, 0.6637, 0.9038], ["O", "4e", 0.1595, 0.5607, 0.6902], ["O", "4e", 0.307, 0.5913, 0.1093], ["O", "4e", 0.3239, 0.1211, 0.7639], ["O", "4e", 0.3276, 0.6133, 0.5375], ["O", "4e", 0.3642, 0.1515, 0.4854], ["O", "4e", 0.4821, 0.1536, 0.1486]], "relaxed_in": "r²SCAN", "before_relaxation": {"source": "a measured one from the Crystallography Open Database", "space_group": "P2_1/c", "cell": {"a": 5.626, "b": 8.557, "c": 14.456, "beta": 112.89}, "sites": [["Ba", "4e", 0.0016, 0.1539, 0.2849], ["Zn", "4e", 0.2815, 0.1487, 0.6125], ["As", "4e", 0.3419, 0.6866, 0.0137], ["As", "4e", 0.4068, 0.5334, 0.6573], ["O", "4e", 0.0937, 0.6646, 0.904], ["O", "4e", 0.1617, 0.5613, 0.6914], ["O", "4e", 0.3047, 0.5927, 0.1089], ["O", "4e", 0.3226, 0.1208, 0.7646], ["O", "4e", 0.3266, 0.614, 0.5379], ["O", "4e", 0.3643, 0.1514, 0.4842], ["O", "4e", 0.4816, 0.1533, 0.1483]]}}, "notes_on_the_results": {"notes": ["Through its 9 O, Ba shares faces with 2 Ba and 1 Zn, edges with 1 Zn and 1 As, and corners with 2 Zn and 7 As. Through its 5 O, Zn shares a face with 1 Ba, an edge with 1 Ba, and corners with 2 Ba and 5 As. Through its 4 O, As1 shares corners with 4 Ba, 3 Zn and 1 As (As–O–As 124°). Through its 4 O, As2 shares an edge with 1 Ba, and corners with 3 Ba, 2 Zn and 1 As (As–O–As 124°).", "The relaxed crystal is itself among the listed phases, one from the Materials Project, and the Materials Project or the COD lists a sample in its space group.", "No moments survive from a start with parallel spins.", "The band gap is direct, at Γ."]}, "run_times": {"relaxation_and_ground_state": ["The learned potential PET-MAD, first guess at the structure, which DFT may not use (44 atoms): 23 s on 4 vCPUs (AMD EPYC).", "r²SCAN single point, 2 runs (44 atoms): 53 s (16 k-points, spin-polarised) and 64 s (60 k-points) on 4 vCPUs (Intel Xeon 6975P-C).", "r²SCAN relaxation (44 atoms, 16 k-points, 8 steps): 20 s on 16 vCPUs (AMD EPYC).", "r²SCAN single point with band energies (44 atoms, 16 k-points, bands at 53 k-points): 35 s on 16 vCPUs (Intel Xeon).", "r²SCAN single point with band energies (44 atoms, 16 k-points, bands at 6 k-points): 25 s on 4 vCPUs (Intel Xeon 6975P-C).", "Together these used 26 vCPU-minutes."]}}